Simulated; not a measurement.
{"formula": "La5InSe8", "space_group": "I-4", "property": "electronic permittivity and Born charges", "method": {"name": "HSE06 perturbation theory, with the ions held, on the structure from r²SCAN+rVV10", "program": "dft", "known_error": "In our tests of HSE06 on 19 crystals without moments, the electronic permittivity was typically 2% from the measured one, and at worst 35% too low."}, "notes": ["The indices and the reflectance, at normal incidence, hold well below the gap and above the vibrations, and the polarisability is by Clausius and Mossotti's relation. A single permittivity is a mean over directions, and the single index and the reflectance follow from the mean electronic permittivity. The principal indices are listed lowest first, and the birefringence is their spread.", "Tensors have x along a and y in the plane of a and b, and a Born tensor is that of the atom at its site's listed position, with a row for each direction of the field. An element's sites are numbered in the structure's order.", "The structure's stability wasn't tested in HSE06."], "caution": "Some of these results are doubtful; see the notes after them.", "structure": {"cell": {"a": 9.14, "c": 9.047}, "sites": [["La", "2a", 0, 0, 0], ["La", "8g", 0.1323, 0.248, 0.6203], ["In", "2c", 0, 0.5, 0.25], ["Se", "8g", 0.075, 0.3196, 0.9396], ["Se", "8g", 0.0769, 0.1666, 0.2998]], "relaxed_in": "r²SCAN+rVV10", "starting_structure": "a guess, made by putting other elements into another crystal's structure, and relaxing or resizing it with learned potentials"}, "values": {"electronic_permittivity": 8.95, "refractive_index": 2.99, "principal_refractive_indices": [2.952, 3.011, 3.011], "birefringence": 0.059, "reflectance_below_the_gap": 0.249, "electronic_polarisability_Å3_per_formula_unit": 65.5, "electronic_permittivity_tensor": [[9.07, 0, 0], [0, 9.07, 0], [0, 0, 8.71]], "born_charges_e": [{"site": "La1", "mean": 4.26, "tensor": [[4.21, -0.08, 0], [0.08, 4.21, 0], [0, 0, 4.35]]}, {"site": "La2", "mean": 4.17, "tensor": [[4.16, 0.19, -0.07], [0.14, 4.11, 0.13], [-0.02, 0.1, 4.26]]}, {"site": "In", "mean": 2.46, "tensor": [[2.58, 0.08, 0], [-0.08, 2.58, 0], [0, 0, 2.21]]}, {"site": "Se1", "mean": -2.91, "tensor": [[-2.99, -0.21, -0.21], [-0.19, -2.92, -0.1], [-0.3, -0.12, -2.81]]}, {"site": "Se2", "mean": -2.95, "tensor": [[-2.94, 0.23, 0.24], [0.27, -2.81, -0.29], [0.16, -0.19, -3.08]]}]}, "ground_state": {"method": "r²SCAN+rVV10", "program": "dft", "energy_above_hull_meV_per_atom": 16, "magnetic_order": "none"}, "notes_on_the_results": {"notes": ["Where the gap without exact exchange is narrow or closed, as it is here, HSE06's electronic permittivity can be far off.", "The remaining notes are on the crystal's structure and ground state.", "At its size, the gap in r²SCAN+rVV10 is typically 20 to 40% too narrow, by our tests, and can be under half the real one."]}, "run_times": {"this_property": ["HSE06 single point (14 atoms, 3×3×3 k-mesh): 58 s on 16 vCPUs (Intel Xeon).", "HSE06 DFPT permittivity and Born charges with their ground state (14 atoms, 3×3×3 k-mesh, further k-points of its own for the field's response): 2.4 min on 32 vCPUs (AMD EPYC).", "Together these used 91 vCPU-minutes."]}}